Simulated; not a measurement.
{"material": "amorphous Zr₀.₈Al₀.₂O₁.₃₈N₀.₃₅ on GaN", "family": "amorphous insulators on GaN and silicon carbide", "design": {"channel": "GaN", "host": "Zr", "guest": "Al", "share": 0.2, "nitrogen": 0.2}, "what": "one periodic stack of amorphous Zr₀.₈Al₀.₂O₁.₃₈N₀.₃₅ and GaN(0001), with two interfaces", "formula": "Al8Ga120Zr33H18N136O63", "method": "Quenched from the melt with the learned potential PET-MAD, and partly relaxed in r²SCAN with the channel's inner planes held. The barriers use this stack's line-up, HSE06 edges for the channel, and dielectric-dependent PBE0 edges for the vibrating glass. The channel is two mirrored halves, whose backs are capped with hydrogen and face each other across a gap.", "check_against_measurements": {"summary": "Barriers for holes were compared with 18 photoemission values from three groups, mostly of simple oxides on GaN. A change of insulator within one group's values was 0.63 eV off, against 1.03 eV for predicting no change, but among the metal oxides alone it was hardly better than predicting no change. Barriers for electrons failed the same check (1.6 eV off, no better than no change), and oxynitrides, the interface's own dipole and the other properties are unchecked.", "properties": {"barrier for holes": {"bar": "missed, with an error in a change of 0.63 eV, where 0.5 was allowed and predicting no change gives 1.03", "least_change_taken_as_resolved": "0.65 eV"}}, "failed": {"barrier for electrons": "an error in a change of 1.63 eV, against a bar of 0.50 and 1.60 for predicting no change"}}, "known_limit": "Against 12 measured cases on GaN and SiC, ten of this method's conduction edges were within about 0.8 eV, as often high as low. MgO's was about 3 eV too low, and that of an oxide of Al and Ti 1.5 eV too high. So a change in the barrier for electrons between insulators was no better than predicting none.", "caveats": ["By our own rule, a cell is partly crystallised if its cations' strongest Bragg peak is over half a perfect crystal's. Glassy ones have 0.15 to 0.4 of it, and some lie between.", "The hybrid's gaps of these glasses can miss those of real films by about 2 eV either way. Silica's is 9.9 eV against a measured 8.9 (Afanas'ev and Stesmans, 2000), and MgO's barriers on GaN are 2.3 eV for holes and 0.1 for electrons, against a measured 1.2 and 2.8 (Supardan and colleagues, 2019)."], "against_photoemission": "This very pair wasn't compared. In the check's ZrO₂ on GaN, the insulator's conduction edge over the channel's valence edge is 0.32 eV below one group's measured value, and the barrier for holes is 0.75 eV above one group's measured value. Nitrogen moves the valence edge, and this design may miss by another amount.", "quench_ps": 13.8, "partly_crystallised": false, "strongest_bragg_peak_of_the_cations": 0.34, "barriers_ev": {"electrons": 0.87, "holes": 0.394}, "r2scan_gap_at_one_k_point_ev": 1.83, "largest_force_left_ev_angstrom": 0.196, "structure_from_learned_potential": {"lattice_angstrom": [[9.567, 5.524, 0.0], [-9.567, 5.524, 0.0], [0.0, 0.0, 44.61]], "sites_fractional": [["Ga", 0.005, 0.4994, 0.626], ["Ga", 0.1711, 0.8377, 0.6286], ["Ga", 0.0018, 0.0005, 0.6301], ["Ga", 0.1623, 0.3297, 0.6299], ["Ga", 0.335, 0.6645, 0.6314], ["Ga", 0.3372, 0.1681, 0.6287], ["Ga", 0.5011, 0.4982, 0.6314], ["Ga", 0.6723, 0.8297, 0.631], ["Ga", 0.5023, 0.9979, 0.6288], ["Ga", 0.6749, 0.3352, 0.6285], ["Ga", 0.8378, 0.6644, 0.6271], ["Ga", 0.8328, 0.1654, 0.6287], ["N", 0.1728, 0.6708, 0.6149], ["N", 0.3374, 0.0026, 0.614], ["N", 0.1685, 0.1666, 0.6152], ["N", 0.333, 0.4963, 0.6164], ["N", 0.5043, 0.8279, 0.6156], ["N", 0.5048, 0.3349, 0.6159], ["N", 0.6675, 0.6619, 0.6153], ["N", 0.8341, 0.9971, 0.6152], ["N", 0.6679, 0.1665, 0.6144], ["N", 0.8378, 0.4998, 0.6132], ["N", 0.0034, 0.8352, 0.6145], ["N", 0.9993, 0.3299, 0.6134], ["Ga", 0.1686, 0.6682, 0.5708], ["Ga", 0.334, 0.0004, 0.5706], ["Ga", 0.1667, 0.1667, 0.5711], ["Ga", 0.3333, 0.4996, 0.5718], ["Ga", 0.5007, 0.8321, 0.5716], ["Ga", 0.5006, 0.334, 0.5713], ["Ga", 0.6661, 0.6661, 0.5712], ["Ga", 0.833, 0.9989, 0.5712], ["Ga", 0.6669, 0.1665, 0.5707], ["Ga", 0.8335, 0.4998, 0.5699], ["Ga", 0.0009, 0.8344, 0.5707], ["Ga", 0.9999, 0.3322, 0.5702], ["N", 0.0, 0.5, 0.5564], ["N", 0.1667, 0.8333, 0.5564], ["N", 0.0, 0.0, 0.5564], ["N", 0.1667, 0.3333, 0.5564], ["N", 0.3333, 0.6667, 0.5564], ["N", 0.3333, 0.1667, 0.5564], ["N", 0.5, 0.5, 0.5564], ["N", 0.6667, 0.8333, 0.5564], ["N", 0.5, 0.0, 0.5564], ["N", 0.6667, 0.3333, 0.5564], ["N", 0.8333, 0.6667, 0.5564], ["N", 0.8333, 0.1667, 0.5564], ["Ga", 0.0, 0.5, 0.5125], ["Ga", 0.1667, 0.8333, 0.5125], ["Ga", 0.0, 0.0, 0.5125], ["Ga", 0.1667, 0.3333, 0.5125], ["Ga", 0.3333, 0.6667, 0.5125], ["Ga", 0.3333, 0.1667, 0.5125], ["Ga", 0.5, 0.5, 0.5125], ["Ga", 0.6667, 0.8333, 0.5125], ["Ga", 0.5, 0.0, 0.5125], ["Ga", 0.6667, 0.3333, 0.5125], ["Ga", 0.8333, 0.6667, 0.5125], ["Ga", 0.8333, 0.1667, 0.5125], ["N", 0.1667, 0.6667, 0.4982], ["N", 0.3333, 1.0, 0.4982], ["N", 0.1667, 0.1667, 0.4982], ["N", 0.3333, 0.5, 0.4982], ["N", 0.5, 0.8333, 0.4982], ["N", 0.5, 0.3333, 0.4982], ["N", 0.6667, 0.6667, 0.4982], ["N", 0.8333, 1.0, 0.4982], ["N", 0.6667, 0.1667, 0.4982], ["N", 0.8333, 0.5, 0.4982], ["N", 0.0, 0.8333, 0.4982], ["N", 1.0, 0.3333, 0.4982], ["Ga", 0.1667, 0.6667, 0.4543], ["Ga", 0.3333, 1.0, 0.4543], ["Ga", 0.1667, 0.1667, 0.4543], ["Ga", 0.3333, 0.5, 0.4543], ["Ga", 0.5, 0.8333, 0.4543], ["Ga", 0.5, 0.3333, 0.4543], ["Ga", 0.6667, 0.6667, 0.4543], ["Ga", 0.8333, 1.0, 0.4543], ["Ga", 0.6667, 0.1667, 0.4543], ["Ga", 0.8333, 0.5, 0.4543], ["Ga", 0.0, 0.8333, 0.4543], ["Ga", 1.0, 0.3333, 0.4543], ["N", 0.0, 0.5, 0.4399], ["N", 0.1667, 0.8333, 0.4399], ["N", 0.0, 0.0, 0.4399], ["N", 0.1667, 0.3333, 0.4399], ["N", 0.3333, 0.6667, 0.4399], ["N", 0.3333, 0.1667, 0.4399], ["N", 0.5, 0.5, 0.4399], ["N", 0.6667, 0.8333, 0.4399], ["N", 0.5, 0.0, 0.4399], ["N", 0.6667, 0.3333, 0.4399], ["N", 0.8333, 0.6667, 0.4399], ["N", 0.8333, 0.1667, 0.4399], ["Ga", 0.0, 0.5, 0.3961], ["Ga", 0.1667, 0.8333, 0.3961], ["Ga", 0.0, 0.0, 0.3961], ["Ga", 0.1667, 0.3333, 0.3961], ["Ga", 0.3333, 0.6667, 0.3961], ["Ga", 0.3333, 0.1667, 0.3961], ["Ga", 0.5, 0.5, 0.3961], ["Ga", 0.6667, 0.8333, 0.3961], ["Ga", 0.5, 0.0, 0.3961], ["Ga", 0.6667, 0.3333, 0.3961], ["Ga", 0.8333, 0.6667, 0.3961], ["Ga", 0.8333, 0.1667, 0.3961], ["N", 0.1667, 0.6667, 0.3817], ["N", 0.3333, 1.0, 0.3817], ["N", 0.1667, 0.1667, 0.3817], ["N", 0.3333, 0.5, 0.3817], ["N", 0.5, 0.8333, 0.3817], ["N", 0.5, 0.3333, 0.3817], ["N", 0.6667, 0.6667, 0.3817], ["N", 0.8333, 1.0, 0.3817], ["N", 0.6667, 0.1667, 0.3817], ["N", 0.8333, 0.5, 0.3817], ["N", 0.0, 0.8333, 0.3817], ["N", 1.0, 0.3333, 0.3817], ["H", 0.3333, 1.0, 0.3589], ["H", 0.1667, 0.1667, 0.3589], ["H", 0.3333, 0.5, 0.3589], ["H", 0.5, 0.8333, 0.3589], ["H", 0.6667, 0.6667, 0.3589], ["H", 0.6667, 0.1667, 0.3589], ["H", 0.8333, 0.5, 0.3589], ["H", 0.0, 0.8333, 0.3589], ["H", 1.0, 0.3333, 0.3589], ["Ga", 0.9918, 0.4967, 0.0002], ["Ga", 0.1616, 0.8294, 0.0027], ["Ga", 0.9885, 0.989, 0.0007], ["Ga", 0.1565, 0.3232, 0.002], ["Ga", 0.3231, 0.6555, 0.0014], ["Ga", 0.3306, 0.1633, 0.0002], ["Ga", 0.4911, 0.4927, 0.0012], ["Ga", 0.6566, 0.827, 0.9978], ["Ga", 0.4935, 0.9949, 0.9963], ["Ga", 0.6615, 0.3284, 0.9973], ["Ga", 0.8296, 0.6631, 1.0], ["Ga", 0.8249, 0.1603, 0.0003], ["N", 0.1593, 0.6603, 0.0153], ["N", 0.3309, 0.9964, 0.0143], ["N", 0.1593, 0.1566, 0.0141], ["N", 0.3244, 0.4911, 0.0154], ["N", 0.4912, 0.8271, 0.0128], ["N", 0.4971, 0.3288, 0.0144], ["N", 0.6606, 0.6629, 0.0131], ["N", 0.8225, 0.9928, 0.0142], ["N", 0.6587, 0.161, 0.0132], ["N", 0.8256, 0.4948, 0.0141], ["N", 0.9941, 0.8277, 0.0151], ["N", 0.9913, 0.3293, 0.014], ["Ga", 0.1657, 0.6655, 0.0587], ["Ga", 0.3344, 0.0002, 0.058], ["Ga", 0.1662, 0.1649, 0.0582], ["Ga", 0.3327, 0.4991, 0.0589], ["Ga", 0.4996, 0.8336, 0.0573], ["Ga", 0.5005, 0.3326, 0.058], ["Ga", 0.6662, 0.6668, 0.0576], ["Ga", 0.8315, 0.999, 0.058], ["Ga", 0.6651, 0.1661, 0.0573], ["Ga", 0.8319, 0.499, 0.0579], ["Ga", 0.9991, 0.8326, 0.0587], ["Ga", 0.9986, 0.3331, 0.0582], ["N", 0.0, 0.5, 0.0726], ["N", 0.1667, 0.8333, 0.0726], ["N", 0.0, 0.0, 0.0726], ["N", 0.1667, 0.3333, 0.0726], ["N", 0.3333, 0.6667, 0.0726], ["N", 0.3333, 0.1667, 0.0726], ["N", 0.5, 0.5, 0.0726], ["N", 0.6667, 0.8333, 0.0726], ["N", 0.5, 0.0, 0.0726], ["N", 0.6667, 0.3333, 0.0726], ["N", 0.8333, 0.6667, 0.0726], ["N", 0.8333, 0.1667, 0.0726], ["Ga", 0.0, 0.5, 0.1164], ["Ga", 0.1667, 0.8333, 0.1164], ["Ga", 0.0, 0.0, 0.1164], ["Ga", 0.1667, 0.3333, 0.1164], ["Ga", 0.3333, 0.6667, 0.1164], ["Ga", 0.3333, 0.1667, 0.1164], ["Ga", 0.5, 0.5, 0.1164], ["Ga", 0.6667, 0.8333, 0.1164], ["Ga", 0.5, 0.0, 0.1164], ["Ga", 0.6667, 0.3333, 0.1164], ["Ga", 0.8333, 0.6667, 0.1164], ["Ga", 0.8333, 0.1667, 0.1164], ["N", 0.1667, 0.6667, 0.1308], ["N", 0.3333, 1.0, 0.1308], ["N", 0.1667, 0.1667, 0.1308], ["N", 0.3333, 0.5, 0.1308], ["N", 0.5, 0.8333, 0.1308], ["N", 0.5, 0.3333, 0.1308], ["N", 0.6667, 0.6667, 0.1308], ["N", 0.8333, 1.0, 0.1308], ["N", 0.6667, 0.1667, 0.1308], ["N", 0.8333, 0.5, 0.1308], ["N", 0.0, 0.8333, 0.1308], ["N", 1.0, 0.3333, 0.1308], ["Ga", 0.1667, 0.6667, 0.1747], ["Ga", 0.3333, 1.0, 0.1747], ["Ga", 0.1667, 0.1667, 0.1747], ["Ga", 0.3333, 0.5, 0.1747], ["Ga", 0.5, 0.8333, 0.1747], ["Ga", 0.5, 0.3333, 0.1747], ["Ga", 0.6667, 0.6667, 0.1747], ["Ga", 0.8333, 1.0, 0.1747], ["Ga", 0.6667, 0.1667, 0.1747], ["Ga", 0.8333, 0.5, 0.1747], ["Ga", 0.0, 0.8333, 0.1747], ["Ga", 1.0, 0.3333, 0.1747], ["N", 0.0, 0.5, 0.189], ["N", 0.1667, 0.8333, 0.189], ["N", 0.0, 0.0, 0.189], ["N", 0.1667, 0.3333, 0.189], ["N", 0.3333, 0.6667, 0.189], ["N", 0.3333, 0.1667, 0.189], ["N", 0.5, 0.5, 0.189], ["N", 0.6667, 0.8333, 0.189], ["N", 0.5, 0.0, 0.189], ["N", 0.6667, 0.3333, 0.189], ["N", 0.8333, 0.6667, 0.189], ["N", 0.8333, 0.1667, 0.189], ["Ga", 0.0, 0.5, 0.2329], ["Ga", 0.1667, 0.8333, 0.2329], ["Ga", 0.0, 0.0, 0.2329], ["Ga", 0.1667, 0.3333, 0.2329], ["Ga", 0.3333, 0.6667, 0.2329], ["Ga", 0.3333, 0.1667, 0.2329], ["Ga", 0.5, 0.5, 0.2329], ["Ga", 0.6667, 0.8333, 0.2329], ["Ga", 0.5, 0.0, 0.2329], ["Ga", 0.6667, 0.3333, 0.2329], ["Ga", 0.8333, 0.6667, 0.2329], ["Ga", 0.8333, 0.1667, 0.2329], ["N", 0.1667, 0.6667, 0.2472], ["N", 0.3333, 1.0, 0.2472], ["N", 0.1667, 0.1667, 0.2472], ["N", 0.3333, 0.5, 0.2472], ["N", 0.5, 0.8333, 0.2472], ["N", 0.5, 0.3333, 0.2472], ["N", 0.6667, 0.6667, 0.2472], ["N", 0.8333, 1.0, 0.2472], ["N", 0.6667, 0.1667, 0.2472], ["N", 0.8333, 0.5, 0.2472], ["N", 0.0, 0.8333, 0.2472], ["N", 1.0, 0.3333, 0.2472], ["H", 0.3333, 1.0, 0.2701], ["H", 0.1667, 0.1667, 0.2701], ["H", 0.3333, 0.5, 0.2701], ["H", 0.5, 0.8333, 0.2701], ["H", 0.6667, 0.6667, 0.2701], ["H", 0.6667, 0.1667, 0.2701], ["H", 0.8333, 0.5, 0.2701], ["H", 0.0, 0.8333, 0.2701], ["H", 1.0, 0.3333, 0.2701], ["Zr", 0.1428, 0.6506, 0.8745], ["Zr", 0.448, 0.8254, 0.8223], ["O", 0.4251, 0.2224, 0.846], ["N", 0.8411, 0.0517, 0.7218], ["O", 0.4994, 0.4936, 0.6747], ["O", 0.6724, 0.5249, 0.9163], ["O", 0.2818, 0.6182, 0.9602], ["N", 0.1012, 0.3246, 0.7856], ["O", 0.1313, 0.2945, 0.9608], ["O", 0.2617, 0.2075, 0.7952], ["N", 0.4951, 0.9957, 0.9528], ["Zr", 0.7739, 0.7764, 0.9274], ["O", 0.8531, 0.3376, 0.7826], ["Zr", 0.717, 0.9118, 0.7544], ["N", 0.3943, 0.5009, 0.7912], ["O", 0.6332, 0.8093, 0.9553], ["Zr", 0.3045, 0.9961, 0.9336], ["O", 0.8278, 0.1482, 0.6701], ["O", 0.3906, 0.2855, 0.735], ["O", 0.8849, 0.0661, 0.7836], ["O", 0.4699, 0.1459, 0.7893], ["N", 0.8817, 0.9382, 0.8405], ["Zr", 0.266, 0.3518, 0.7561], ["O", 0.1783, 0.0032, 0.7243], ["O", 0.9354, 0.6368, 0.7707], ["Zr", 0.755, 0.7413, 0.8242], ["O", 0.6868, 0.0918, 0.7583], ["Al", 0.5341, 0.3859, 0.9378], ["Zr", 0.3764, 0.0904, 0.7464], ["O", 0.157, 0.0222, 0.9068], ["Zr", 0.8778, 0.498, 0.8097], ["Zr", 0.3392, 0.8315, 0.694], ["Zr", 0.9246, 0.2353, 0.7531], ["O", 0.1799, 0.9205, 0.7827], ["O", 0.5308, 0.8142, 0.7806], ["Zr", 0.2905, 0.2003, 0.8819], ["O", 0.1177, 0.809, 0.8649], ["O", 0.3987, 0.6134, 0.911], ["Al", 0.0314, 0.3138, 0.8833], ["Zr", 0.7375, 0.968, 0.8711], ["N", 0.5332, 0.1581, 0.7176], ["N", 0.8839, 0.964, 0.9035], ["O", 0.2664, 0.7721, 0.9142], ["O", 0.6347, 0.7003, 0.7348], ["O", 0.3466, 0.1613, 0.9585], ["O", 0.153, 0.076, 0.8459], ["Al", 0.1606, 0.6656, 0.9457], ["O", 0.0966, 0.6535, 0.7146], ["O", 0.9428, 0.9612, 0.9601], ["O", 0.098, 0.2752, 0.7248], ["O", 0.4038, 0.3635, 0.9095], ["Zr", 0.4736, 0.3937, 0.8152], ["N", 0.3253, 0.5468, 0.7322], ["Al", 0.1789, 0.021, 0.685], ["O", 0.3124, 0.8786, 0.7376], ["Zr", 0.0941, 0.7961, 0.7441], ["Zr", 0.2077, 0.4778, 0.8195], ["O", 0.3332, 0.1733, 0.6714], ["O", 0.0085, 0.4966, 0.6671], ["O", 0.0448, 0.525, 0.8361], ["Zr", 0.7482, 0.6192, 0.754], ["O", 0.8636, 0.6718, 0.6687], ["O", 0.5955, 0.7781, 0.8411], ["O", 0.9251, 0.5525, 0.9016], ["Zr", 0.6813, 0.1711, 0.929], ["O", 0.172, 0.8218, 0.9612], ["O", 0.1949, 0.8766, 0.6706], ["N", 0.7101, 0.3407, 0.8338], ["O", 0.9324, 0.3811, 0.7202], ["N", 0.3243, 0.6486, 0.6751], ["N", 0.3245, 0.6631, 0.853], ["N", 0.6718, 0.344, 0.9541], ["O", 0.7855, 0.7926, 0.7814], ["O", 0.043, 0.2773, 0.8453], ["O", 0.3805, 0.9558, 0.8379], ["O", 0.6979, 0.361, 0.6703], ["Zr", 0.5009, 0.6574, 0.6986], ["O", 0.7007, 0.4731, 0.7216], ["Zr", 0.4894, 0.8288, 0.9249], ["O", 0.2773, 0.6641, 0.7943], ["O", 0.8689, 0.1955, 0.8995], ["Zr", 0.7563, 0.5054, 0.8747], ["Al", 0.3929, 0.6472, 0.7682], ["O", 0.837, 0.6676, 0.958], ["Zr", 0.97, 0.1225, 0.9339], ["N", 0.5012, 0.9798, 0.67], ["Al", 0.8332, 0.5195, 0.9389], ["Zr", 0.5636, 0.1443, 0.8629], ["Zr", 0.2809, 0.04, 0.8165], ["Zr", 0.5235, 0.3179, 0.697], ["O", 0.6258, 0.7823, 0.8965], ["O", 0.6954, 0.7967, 0.6731], ["N", 0.6503, 0.0489, 0.8335], ["Zr", 0.4639, 0.6056, 0.8693], ["O", 0.5391, 0.8604, 0.7169], ["O", 0.1165, 0.3106, 0.6708], ["N", 0.588, 0.0031, 0.8964], ["O", 0.3266, 0.4072, 0.8492], ["O", 0.4547, 0.463, 0.9604], ["Zr", 0.0394, 0.1416, 0.8139], ["Al", 0.973, 0.1434, 0.6901], ["Zr", 0.6692, 0.1777, 0.7984], ["O", 0.9086, 0.7641, 0.7221], ["O", 0.6601, 0.5011, 0.7912], ["Zr", 0.8829, 0.522, 0.696], ["O", 0.138, 0.2546, 0.9028], ["N", 0.0053, 0.9986, 0.6741], ["Zr", 0.2781, 0.434, 0.9317], ["O", 0.8228, 0.1541, 0.9577], ["O", 0.8651, 0.6444, 0.8362], ["O", 0.9909, 0.5321, 0.9582], ["O", 0.6813, 0.298, 0.8936], ["O", 0.5993, 0.5418, 0.8493], ["Al", 0.8622, 0.8182, 0.6867], ["Zr", 0.0022, 0.9017, 0.8739], ["Zr", 0.6557, 0.0675, 0.7015], ["O", 0.1255, 0.4774, 0.9013], ["O", 0.8332, 0.7225, 0.887], ["O", 0.4123, 0.1167, 0.8978], ["Zr", 0.1409, 0.4713, 0.7005]]}, "structure_after_r2scan": {"lattice_angstrom": [[9.567, 5.524, 0.0], [-9.567, 5.524, 0.0], [0.0, 0.0, 44.61]], "sites_fractional": [["Ga", 0.0083, 0.503, 0.6263], ["Ga", 0.1749, 0.8411, 0.6291], ["Ga", 0.0067, 0.0047, 0.63], ["Ga", 0.1665, 0.3338, 0.6298], ["Ga", 0.3388, 0.6691, 0.6316], ["Ga", 0.3413, 0.1717, 0.6283], ["Ga", 0.5046, 0.5024, 0.6309], ["Ga", 0.6765, 0.8338, 0.6309], ["Ga", 0.5073, 0.0022, 0.6291], ["Ga", 0.6794, 0.3391, 0.6286], ["Ga", 0.8415, 0.6682, 0.6276], ["Ga", 0.8372, 0.1687, 0.6291], ["N", 0.1761, 0.6745, 0.615], ["N", 0.3411, 0.0054, 0.614], ["N", 0.1726, 0.1709, 0.6149], ["N", 0.3363, 0.5004, 0.6163], ["N", 0.5081, 0.8318, 0.6155], ["N", 0.5092, 0.3389, 0.6157], ["N", 0.6715, 0.6659, 0.6152], ["N", 0.8382, 0.0009, 0.6152], ["N", 0.6729, 0.1706, 0.6144], ["N", 0.8417, 0.504, 0.6134], ["N", 0.0073, 0.8386, 0.6145], ["N", 0.0027, 0.3335, 0.6136], ["Ga", 0.169, 0.6687, 0.571], ["Ga", 0.3345, 0.0007, 0.5707], ["Ga", 0.167, 0.1672, 0.5711], ["Ga", 0.3336, 0.5002, 0.5718], ["Ga", 0.5011, 0.8325, 0.5717], ["Ga", 0.5013, 0.3345, 0.5713], ["Ga", 0.6667, 0.6666, 0.5713], ["Ga", 0.8335, 0.9996, 0.5713], ["Ga", 0.6674, 0.167, 0.5709], ["Ga", 0.8341, 0.5005, 0.5701], ["Ga", 0.0014, 0.8346, 0.5709], ["Ga", 0.0001, 0.3327, 0.5704], ["N", 0.0, 0.5, 0.5564], ["N", 0.1667, 0.8333, 0.5564], ["N", 0.0, 0.0, 0.5564], ["N", 0.1667, 0.3333, 0.5564], ["N", 0.3333, 0.6667, 0.5564], ["N", 0.3333, 0.1667, 0.5564], ["N", 0.5, 0.5, 0.5564], ["N", 0.6667, 0.8333, 0.5564], ["N", 0.5, 0.0, 0.5564], ["N", 0.6667, 0.3333, 0.5564], ["N", 0.8333, 0.6667, 0.5564], ["N", 0.8333, 0.1667, 0.5564], ["Ga", 0.0, 0.5, 0.5125], ["Ga", 0.1667, 0.8333, 0.5125], ["Ga", 0.0, 0.0, 0.5125], ["Ga", 0.1667, 0.3333, 0.5125], ["Ga", 0.3333, 0.6667, 0.5125], ["Ga", 0.3333, 0.1667, 0.5125], ["Ga", 0.5, 0.5, 0.5125], ["Ga", 0.6667, 0.8333, 0.5125], ["Ga", 0.5, 0.0, 0.5125], ["Ga", 0.6667, 0.3333, 0.5125], ["Ga", 0.8333, 0.6667, 0.5125], ["Ga", 0.8333, 0.1667, 0.5125], ["N", 0.1667, 0.6667, 0.4982], ["N", 0.3333, 1.0, 0.4982], ["N", 0.1667, 0.1667, 0.4982], ["N", 0.3333, 0.5, 0.4982], ["N", 0.5, 0.8333, 0.4982], ["N", 0.5, 0.3333, 0.4982], ["N", 0.6667, 0.6667, 0.4982], ["N", 0.8333, 1.0, 0.4982], ["N", 0.6667, 0.1667, 0.4982], ["N", 0.8333, 0.5, 0.4982], ["N", 0.0, 0.8333, 0.4982], ["N", 1.0, 0.3333, 0.4982], ["Ga", 0.1667, 0.6667, 0.4543], ["Ga", 0.3333, 1.0, 0.4543], ["Ga", 0.1667, 0.1667, 0.4543], ["Ga", 0.3333, 0.5, 0.4543], ["Ga", 0.5, 0.8333, 0.4543], ["Ga", 0.5, 0.3333, 0.4543], ["Ga", 0.6667, 0.6667, 0.4543], ["Ga", 0.8333, 1.0, 0.4543], ["Ga", 0.6667, 0.1667, 0.4543], ["Ga", 0.8333, 0.5, 0.4543], ["Ga", 0.0, 0.8333, 0.4543], ["Ga", 1.0, 0.3333, 0.4543], ["N", 0.0, 0.5, 0.4399], ["N", 0.1667, 0.8333, 0.4399], ["N", 0.0, 0.0, 0.4399], ["N", 0.1667, 0.3333, 0.4399], ["N", 0.3333, 0.6667, 0.4399], ["N", 0.3333, 0.1667, 0.4399], ["N", 0.5, 0.5, 0.4399], ["N", 0.6667, 0.8333, 0.4399], ["N", 0.5, 0.0, 0.4399], ["N", 0.6667, 0.3333, 0.4399], ["N", 0.8333, 0.6667, 0.4399], ["N", 0.8333, 0.1667, 0.4399], ["Ga", 0.0, 0.5, 0.3961], ["Ga", 0.1667, 0.8333, 0.3961], ["Ga", 0.0, 0.0, 0.3961], ["Ga", 0.1667, 0.3333, 0.3961], ["Ga", 0.3333, 0.6667, 0.3961], ["Ga", 0.3333, 0.1667, 0.3961], ["Ga", 0.5, 0.5, 0.3961], ["Ga", 0.6667, 0.8333, 0.3961], ["Ga", 0.5, 0.0, 0.3961], ["Ga", 0.6667, 0.3333, 0.3961], ["Ga", 0.8333, 0.6667, 0.3961], ["Ga", 0.8333, 0.1667, 0.3961], ["N", 0.1667, 0.6667, 0.3817], ["N", 0.3333, 1.0, 0.3817], ["N", 0.1667, 0.1667, 0.3817], ["N", 0.3333, 0.5, 0.3817], ["N", 0.5, 0.8333, 0.3817], ["N", 0.5, 0.3333, 0.3817], ["N", 0.6667, 0.6667, 0.3817], ["N", 0.8333, 1.0, 0.3817], ["N", 0.6667, 0.1667, 0.3817], ["N", 0.8333, 0.5, 0.3817], ["N", 0.0, 0.8333, 0.3817], ["N", 1.0, 0.3333, 0.3817], ["H", 0.3333, 1.0, 0.3589], ["H", 0.1667, 0.1667, 0.3589], ["H", 0.3333, 0.5, 0.3589], ["H", 0.5, 0.8333, 0.3589], ["H", 0.6667, 0.6667, 0.3589], ["H", 0.6667, 0.1667, 0.3589], ["H", 0.8333, 0.5, 0.3589], ["H", 0.0, 0.8333, 0.3589], ["H", 1.0, 0.3333, 0.3589], ["Ga", 0.993, 0.5005, 0.0001], ["Ga", 0.1625, 0.8324, 0.0016], ["Ga", 0.989, 0.9928, 0.0003], ["Ga", 0.1573, 0.3273, 0.0021], ["Ga", 0.3238, 0.6599, 0.0011], ["Ga", 0.3282, 0.1638, 0.0002], ["Ga", 0.4917, 0.4953, 0.0009], ["Ga", 0.6576, 0.8306, 0.998], ["Ga", 0.4939, 0.9991, 0.9959], ["Ga", 0.6615, 0.3326, 0.997], ["Ga", 0.8307, 0.6668, 1.0], ["Ga", 0.8246, 0.1635, 0.0006], ["N", 0.1602, 0.6638, 0.0152], ["N", 0.3308, 0.9984, 0.0144], ["N", 0.1586, 0.1601, 0.0143], ["N", 0.3256, 0.495, 0.0151], ["N", 0.4921, 0.8305, 0.0128], ["N", 0.4959, 0.3305, 0.0142], ["N", 0.6612, 0.6655, 0.0131], ["N", 0.8234, 0.9959, 0.0144], ["N", 0.659, 0.1652, 0.0132], ["N", 0.8266, 0.4983, 0.0141], ["N", 0.9956, 0.8317, 0.0148], ["N", 0.9919, 0.3326, 0.0142], ["Ga", 0.1658, 0.6662, 0.0586], ["Ga", 0.3342, 0.0001, 0.0579], ["Ga", 0.166, 0.1653, 0.0582], ["Ga", 0.3327, 0.4997, 0.0587], ["Ga", 0.4995, 0.8341, 0.0572], ["Ga", 0.5002, 0.3327, 0.0578], ["Ga", 0.6663, 0.6671, 0.0576], ["Ga", 0.8316, 0.9993, 0.058], ["Ga", 0.6647, 0.1665, 0.0572], ["Ga", 0.8319, 0.4993, 0.0578], ["Ga", 0.9996, 0.8332, 0.0584], ["Ga", 0.9985, 0.3335, 0.0582], ["N", 0.0, 0.5, 0.0726], ["N", 0.1667, 0.8333, 0.0726], ["N", 0.0, 0.0, 0.0726], ["N", 0.1667, 0.3333, 0.0726], ["N", 0.3333, 0.6667, 0.0726], ["N", 0.3333, 0.1667, 0.0726], ["N", 0.5, 0.5, 0.0726], ["N", 0.6667, 0.8333, 0.0726], ["N", 0.5, 0.0, 0.0726], ["N", 0.6667, 0.3333, 0.0726], ["N", 0.8333, 0.6667, 0.0726], ["N", 0.8333, 0.1667, 0.0726], ["Ga", 0.0, 0.5, 0.1164], ["Ga", 0.1667, 0.8333, 0.1164], ["Ga", 0.0, 0.0, 0.1164], ["Ga", 0.1667, 0.3333, 0.1164], ["Ga", 0.3333, 0.6667, 0.1164], ["Ga", 0.3333, 0.1667, 0.1164], ["Ga", 0.5, 0.5, 0.1164], ["Ga", 0.6667, 0.8333, 0.1164], ["Ga", 0.5, 0.0, 0.1164], ["Ga", 0.6667, 0.3333, 0.1164], ["Ga", 0.8333, 0.6667, 0.1164], ["Ga", 0.8333, 0.1667, 0.1164], ["N", 0.1667, 0.6667, 0.1308], ["N", 0.3333, 1.0, 0.1308], ["N", 0.1667, 0.1667, 0.1308], ["N", 0.3333, 0.5, 0.1308], ["N", 0.5, 0.8333, 0.1308], ["N", 0.5, 0.3333, 0.1308], ["N", 0.6667, 0.6667, 0.1308], ["N", 0.8333, 1.0, 0.1308], ["N", 0.6667, 0.1667, 0.1308], ["N", 0.8333, 0.5, 0.1308], ["N", 0.0, 0.8333, 0.1308], ["N", 1.0, 0.3333, 0.1308], ["Ga", 0.1667, 0.6667, 0.1747], ["Ga", 0.3333, 1.0, 0.1747], ["Ga", 0.1667, 0.1667, 0.1747], ["Ga", 0.3333, 0.5, 0.1747], ["Ga", 0.5, 0.8333, 0.1747], ["Ga", 0.5, 0.3333, 0.1747], ["Ga", 0.6667, 0.6667, 0.1747], ["Ga", 0.8333, 1.0, 0.1747], ["Ga", 0.6667, 0.1667, 0.1747], ["Ga", 0.8333, 0.5, 0.1747], ["Ga", 0.0, 0.8333, 0.1747], ["Ga", 1.0, 0.3333, 0.1747], ["N", 0.0, 0.5, 0.189], ["N", 0.1667, 0.8333, 0.189], ["N", 0.0, 0.0, 0.189], ["N", 0.1667, 0.3333, 0.189], ["N", 0.3333, 0.6667, 0.189], ["N", 0.3333, 0.1667, 0.189], ["N", 0.5, 0.5, 0.189], ["N", 0.6667, 0.8333, 0.189], ["N", 0.5, 0.0, 0.189], ["N", 0.6667, 0.3333, 0.189], ["N", 0.8333, 0.6667, 0.189], ["N", 0.8333, 0.1667, 0.189], ["Ga", 0.0, 0.5, 0.2329], ["Ga", 0.1667, 0.8333, 0.2329], ["Ga", 0.0, 0.0, 0.2329], ["Ga", 0.1667, 0.3333, 0.2329], ["Ga", 0.3333, 0.6667, 0.2329], ["Ga", 0.3333, 0.1667, 0.2329], ["Ga", 0.5, 0.5, 0.2329], ["Ga", 0.6667, 0.8333, 0.2329], ["Ga", 0.5, 0.0, 0.2329], ["Ga", 0.6667, 0.3333, 0.2329], ["Ga", 0.8333, 0.6667, 0.2329], ["Ga", 0.8333, 0.1667, 0.2329], ["N", 0.1667, 0.6667, 0.2472], ["N", 0.3333, 1.0, 0.2472], ["N", 0.1667, 0.1667, 0.2472], ["N", 0.3333, 0.5, 0.2472], ["N", 0.5, 0.8333, 0.2472], ["N", 0.5, 0.3333, 0.2472], ["N", 0.6667, 0.6667, 0.2472], ["N", 0.8333, 1.0, 0.2472], ["N", 0.6667, 0.1667, 0.2472], ["N", 0.8333, 0.5, 0.2472], ["N", 0.0, 0.8333, 0.2472], ["N", 1.0, 0.3333, 0.2472], ["H", 0.3333, 1.0, 0.2701], ["H", 0.1667, 0.1667, 0.2701], ["H", 0.3333, 0.5, 0.2701], ["H", 0.5, 0.8333, 0.2701], ["H", 0.6667, 0.6667, 0.2701], ["H", 0.6667, 0.1667, 0.2701], ["H", 0.8333, 0.5, 0.2701], ["H", 0.0, 0.8333, 0.2701], ["H", 1.0, 0.3333, 0.2701], ["Zr", 0.1487, 0.6619, 0.8735], ["Zr", 0.4514, 0.8369, 0.8225], ["O", 0.4326, 0.2314, 0.8454], ["N", 0.8616, 0.0597, 0.723], ["O", 0.5059, 0.5044, 0.6738], ["O", 0.6828, 0.5368, 0.9159], ["O", 0.2859, 0.6265, 0.9597], ["N", 0.1137, 0.303, 0.7869], ["O", 0.1347, 0.3048, 0.9608], ["O", 0.3442, 0.2346, 0.7883], ["N", 0.4966, 0.0023, 0.9527], ["Zr", 0.7859, 0.7926, 0.9279], ["O", 0.8738, 0.3513, 0.7822], ["Zr", 0.7167, 0.922, 0.7532], ["N", 0.3985, 0.5118, 0.7913], ["O", 0.6369, 0.816, 0.9556], ["Zr", 0.3067, 0.0005, 0.9322], ["O", 0.8385, 0.1548, 0.6705], ["O", 0.4001, 0.3004, 0.7316], ["O", 0.8464, 0.0854, 0.7889], ["O", 0.4818, 0.098, 0.7889], ["N", 0.879, 0.9385, 0.8406], ["Zr", 0.2819, 0.3607, 0.7559], ["O", 0.1898, 0.0172, 0.7245], ["O", 0.9412, 0.6477, 0.7706], ["Zr", 0.7536, 0.7421, 0.8225], ["O", 0.6997, 0.1139, 0.7521], ["Al", 0.5432, 0.4017, 0.9363], ["Zr", 0.3867, 0.1064, 0.7479], ["O", 0.1659, 0.0328, 0.9039], ["Zr", 0.8796, 0.5037, 0.8086], ["Zr", 0.3541, 0.8485, 0.6948], ["Zr", 0.938, 0.244, 0.7525], ["O", 0.1807, 0.9351, 0.7829], ["O", 0.5321, 0.8252, 0.7807], ["Zr", 0.2984, 0.2132, 0.8807], ["O", 0.1217, 0.8179, 0.8633], ["O", 0.4026, 0.6225, 0.9109], ["Al", 0.0353, 0.329, 0.8854], ["Zr", 0.7328, 0.9658, 0.8714], ["N", 0.5351, 0.166, 0.7168], ["N", 0.8908, 0.9792, 0.9028], ["O", 0.2716, 0.7823, 0.9134], ["O", 0.6405, 0.7105, 0.7342], ["O", 0.3284, 0.1495, 0.9591], ["O", 0.1587, 0.0952, 0.8422], ["Al", 0.1612, 0.6679, 0.9439], ["O", 0.0989, 0.6578, 0.7157], ["O", 0.9447, 0.969, 0.9596], ["O", 0.1131, 0.2911, 0.7248], ["O", 0.4114, 0.378, 0.9083], ["Zr", 0.4824, 0.4062, 0.815], ["N", 0.3335, 0.5585, 0.7321], ["Al", 0.1896, 0.0307, 0.6853], ["O", 0.3178, 0.8895, 0.7381], ["Zr", 0.1036, 0.8092, 0.7446], ["Zr", 0.212, 0.4834, 0.8191], ["O", 0.3412, 0.1816, 0.6704], ["O", 0.0168, 0.5068, 0.6672], ["O", 0.0473, 0.5344, 0.8358], ["Zr", 0.7591, 0.6359, 0.7533], ["O", 0.8711, 0.6801, 0.6689], ["O", 0.5964, 0.7804, 0.8407], ["O", 0.9364, 0.5655, 0.9022], ["Zr", 0.6848, 0.1806, 0.9287], ["O", 0.1733, 0.824, 0.9602], ["O", 0.2055, 0.8853, 0.6709], ["N", 0.7105, 0.337, 0.8303], ["O", 0.938, 0.3836, 0.7195], ["N", 0.3332, 0.6624, 0.6753], ["N", 0.3276, 0.6669, 0.8521], ["N", 0.673, 0.3528, 0.9538], ["O", 0.7964, 0.8132, 0.7804], ["O", 0.0358, 0.2887, 0.8471], ["O", 0.3818, 0.9619, 0.8405], ["O", 0.7077, 0.368, 0.6701], ["Zr", 0.5088, 0.6658, 0.6982], ["O", 0.71, 0.4856, 0.7215], ["Zr", 0.494, 0.8362, 0.9256], ["O", 0.2743, 0.6649, 0.7938], ["O", 0.8771, 0.2157, 0.9031], ["Zr", 0.7677, 0.5204, 0.8752], ["Al", 0.3956, 0.6564, 0.7685], ["O", 0.8419, 0.6756, 0.9583], ["Zr", 0.9727, 0.1351, 0.9344], ["N", 0.5142, 0.9929, 0.6702], ["Al", 0.8394, 0.5291, 0.9389], ["Zr", 0.5716, 0.1568, 0.8617], ["Zr", 0.2963, 0.0521, 0.8156], ["Zr", 0.5314, 0.327, 0.6963], ["O", 0.6321, 0.7849, 0.8969], ["O", 0.7038, 0.8051, 0.6729], ["N", 0.6524, 0.0489, 0.8356], ["Zr", 0.4681, 0.6105, 0.8697], ["O", 0.553, 0.8763, 0.717], ["O", 0.1254, 0.3204, 0.6708], ["N", 0.5953, 0.0106, 0.8974], ["O", 0.3312, 0.4125, 0.8482], ["O", 0.4579, 0.4676, 0.9601], ["Zr", 0.0091, 0.1397, 0.8184], ["Al", 0.9861, 0.153, 0.6904], ["Zr", 0.6936, 0.172, 0.7977], ["O", 0.9177, 0.777, 0.7222], ["O", 0.6711, 0.5295, 0.7923], ["Zr", 0.8922, 0.531, 0.6967], ["O", 0.1443, 0.2678, 0.9028], ["N", 0.0155, 0.007, 0.6736], ["Zr", 0.283, 0.4439, 0.9318], ["O", 0.821, 0.1584, 0.9586], ["O", 0.8683, 0.6526, 0.8365], ["O", 0.9931, 0.5357, 0.9583], ["O", 0.6934, 0.3118, 0.8921], ["O", 0.6082, 0.5513, 0.851], ["Al", 0.8711, 0.8282, 0.6869], ["Zr", 0.0084, 0.9118, 0.8727], ["Zr", 0.6696, 0.0871, 0.7019], ["O", 0.1333, 0.4934, 0.9027], ["O", 0.8519, 0.7365, 0.8893], ["O", 0.4258, 0.1371, 0.8987], ["Zr", 0.1501, 0.4819, 0.7007]]}, "definitions": "The barrier for holes is the channel's valence edge less the insulator's, and that for electrons is the insulator's conduction edge less the channel's. By our own rule, the glass's valence edge passes over one filled level for every 20 anions, which in oxides usually puts it 0.2 to 0.7 eV under the highest, and with nitrogen can put it further. Its conduction edge passes over up to as many empty levels that are spread over fewer than ten atoms.", "run_times": ["r²SCAN and HSE06 on the channel's crystal (4 atoms): 11 s on 16 vCPUs (Intel Xeon).", "melt, quench and vibrations of the glass with PET-MAD, 6 runs (109 atoms): 1,829 to 2,073 s each on 4 vCPUs (AMD EPYC).", "r²SCAN relaxation of the glass in the DFT code, 6 runs (109 atoms): 206 to 485 s each on 16 vCPUs (AMD EPYC, Intel Xeon).", "levels of the glass in the DFT code, once with HSE06 and twice with dielectric-dependent PBE0, 6 runs (109 atoms): 236 to 750 s each on 16 vCPUs (AMD EPYC, Intel Xeon).", "melt and quench of the insulator on the channel with PET-MAD, 10 runs (288 atoms): 1,097 to 1,921 s each on 16 vCPUs (AMD EPYC, Intel Xeon).", "r²SCAN relaxation of the stack in the DFT code, 10 runs (378 atoms): 381 to 958 s each on 16 vCPUs (AMD EPYC, Intel Xeon)."]}